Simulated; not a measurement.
{"material": "amorphous SiO₂/largely crystalline HfO₂ with an oxide layer of Tm, at 10.9×10¹⁴ cations/cm²", "family": "thinner and thicker dipole layers between amorphous silica and largely crystalline hafnia", "design": {"dopant": "Tm", "codopant": null, "share": 50, "cations": 12}, "added_cations_1e14_per_cm2": {"Tm": 10.88}, "method": "Learned potentials made this structure. NEP89 quenched the two films, and PET-MAD relaxed them, and then, with every mass set to 25 u, melted the middle of the stack at 5000 K, held it at 3200 K for 4.5 ps, cooled it to 1400 K in 9 ps and then to 100 K, and relaxed it. r²SCAN in our DFT code at 500 eV (PAW, Γ point, dipole correction) then relaxed it for up to 12 steps, towards 0.12 eV/Å. Atoms tagged 0 stayed where the potentials put them, and those tagged 2 moved as one body. The undoped stacks' and crystalline oxides' values were calculated beforehand in our DFT code, with the same PAW files. A threshold shift is the vacuum step of a blank, which is the same stack with a layer of HfO₂, less this stack's. The learned potential is poor for open 4f shells, so it melted Lu in place of Tm, and only the DFT relaxation tells the two apart. There Tm is trivalent, with its 4f electrons held in the core, so their levels are left out of the gap. The blank's layer has as many cations as this one. What HSE06 adds to the blank is taken from a blank with eight. No cell was tested for whether bonds still join the silica to the hafnia.", "check_against_measurements": "At this dose the method failed its check. With La, Al and Y, mean shifts from the blank were 0.37 V off, where predicting no shift gives 0.29, though the three came out in the measured order. From the stack with no layer, which wasn't the check's zero, they were 0.20 V off. The measured values were interpolated or scaled from other doses, and the other elements and quantities are unchecked at this one. No measured shift was compared for Tm.", "limits": "There is no silicon channel, gate metal or fixed charge, and the layer was put at the interface by hand. The potentials have no explicit long-range electrostatics. PET-MAD's energies favour large dipoles more than r²SCAN's do, so it probably exaggerates differences between layers. The slab's free faces can set its gap. The melt's height is fixed by an assumed volume for each oxide, which the added thickness mostly repeats.", "note": "This is one small glass. Its step scatters from glass to glass by 0.6 to 1.2 V, depending on the layer, so only the mean of many is a prediction. A state's shares are as our DFT code divides it among the atoms, and another division would give other shares.", "caution": "Some of these results are doubtful; see the notes after them.", "zero_of_the_shifts": "The blank only adds HfO₂ to HfO₂, which should shift nothing, yet its vacuum step lies 0.41 ± 0.05 V from that of the stack with no layer, for an unknown cause. So the zero of these shifts is unsure by about that much, and those from the blank were mostly more negative than the measured ones. This layer's mean shift is negative from the blank and positive from the stack with no layer, so the calculation doesn't show which way it moves a threshold.", "threshold_shift_of_all_cells_V": {"mean": -0.392, "standard_error": 0.08, "cells": 128, "mean_from_the_stack_with_no_layer": 0.018}, "r2SCAN": {"vacuum_step_hafnia_less_silica_eV": -1.621, "slab_gap_eV": 4.1, "highest_filled_state_shares": {"O": 0.94, "Si": 0.03, "Hf": 0.0, "Tm": 0.03}, "lowest_empty_state_shares": {"O": 0.4, "Si": 0.0, "Hf": 0.6, "Tm": 0.0}, "threshold_shift_V": 0.275, "largest_force_left_eV_per_angstrom": 0.098, "dopants": {"Tm": {"effective_coordination_number": 5.42, "oxygen_bond_angstrom": 2.228, "share_of_its_oxygens_on_Si": 0.65, "share_of_its_oxygens_on_Hf": 0.32}}, "Si_O_Si_bridges": 36, "oxygens_on_one_Si": 24, "O_O_bonds": 0}, "HSE06_on_that_structure": {"vacuum_step_hafnia_less_silica_eV": -1.768, "slab_gap_eV": 5.148}, "structure_from_the_learned_potentials": {"cell_angstrom": [10.5, 10.5, 30.0], "elements": "O Si Si Si O O O Si O O O O O O O Si O O Si Si O O Si O O Si O O Si O Si O Si O Si O O O Si O O O O O Si Si O O O Si O O O O Si O O Si O O O O O Si O Si O Si Si Si O O O O Hf O O O Hf Hf O Hf O Hf Hf O O Hf O O O O Hf O O O O Hf Hf O O O Hf O O Hf O O O O Hf O Hf Hf O O Hf Hf Hf O O O O O O O O O Hf O O Hf Hf Hf Hf O O O O Hf O O O O O Tm O O O O O Tm O O O Tm O O O Tm Tm Tm Tm Tm O O O Tm Tm O Tm O Tm O", "tags": "000101011001010100111011011100010111100000010000100101010111101011000101121212111112222212121112122222221121222112121211212212111121221211222111111111111111111111111111111111", "positions_angstrom": [[7.743, 0.365, 5.351], [9.655, 6.299, 7.97], [7.18, 1.645, 6.226], [7.797, 4.278, 11.759], [1.966, 5.513, 5.553], [2.992, 4.002, 9.556], [10.245, 7.582, 7.185], [2.248, 9.286, 10.143], [1.387, 0.063, 10.666], [6.762, 8.245, 5.157], [7.498, 1.3, 7.804], [9.429, 0.941, 10.178], [8.402, 5.485, 7.319], [4.532, 8.414, 16.131], [0.429, 5.288, 7.892], [4.617, 1.752, 14.421], [3.124, 0.401, 6.578], [3.268, 7.054, 7.316], [10.161, 7.624, 10.681], [3.478, 5.229, 10.513], [9.301, 4.52, 12.28], [9.973, 4.476, 5.6], [6.154, 5.982, 11.371], [6.286, 7.529, 11.172], [5.882, 6.712, 7.144], [8.489, 10.291, 10.827], [6.921, 5.372, 12.8], [7.109, 10.142, 9.923], [1.796, 0.036, 7.448], [5.55, 1.588, 6.027], [4.544, 6.226, 7.902], [1.284, 7.978, 10.59], [3.195, 3.532, 7.994], [9.538, 6.668, 9.535], [9.758, 1.64, 15.27], [10.295, 0.146, 15.443], [0.881, 5.122, 13.935], [1.057, 1.199, 8.342], [6.973, 10.341, 8.353], [4.412, 6.795, 5.017], [4.245, 4.676, 7.52], [9.366, 8.758, 5.166], [4.045, 2.17, 8.103], [4.742, 5.151, 11.597], [7.913, 9.271, 5.746], [8.308, 4.665, 5.922], [7.144, 5.593, 5.118], [2.264, 9.379, 8.493], [2.242, 5.523, 11.488], [2.872, 6.86, 5.738], [5.365, 10.351, 7.995], [4.291, 6.309, 9.508], [7.734, 9.245, 7.395], [3.626, 9.163, 10.938], [6.051, 6.814, 5.532], [0.808, 2.625, 10.695], [7.751, 3.126, 5.896], [8.204, 5.705, 16.763], [3.491, 6.291, 14.796], [1.712, 7.654, 17.209], [9.33, 8.964, 10.588], [1.903, 3.441, 6.982], [7.793, 10.339, 12.278], [0.908, 4.65, 6.459], [10.092, 7.066, 12.189], [4.016, 7.897, 14.71], [0.64, 10.018, 6.476], [0.274, 8.526, 5.985], [4.538, 0.976, 7.145], [0.547, 1.261, 9.937], [1.712, 7.989, 5.348], [7.199, 5.074, 10.456], [0.589, 5.899, 19.068], [2.208, 5.803, 23.161], [10.183, 2.261, 20.816], [10.181, 2.308, 22.955], [0.59, 2.044, 19.051], [2.209, 9.303, 23.164], [4.716, 2.41, 20.828], [4.461, 6.008, 20.87], [6.077, 0.588, 21.164], [10.206, 5.647, 20.819], [4.985, 4.274, 16.672], [3.675, 9.302, 24.562], [6.339, 0.559, 23.46], [7.454, 2.31, 23.162], [4.927, 5.808, 22.978], [6.339, 7.557, 23.46], [3.306, 9.31, 19.11], [4.97, 0.556, 24.934], [6.298, 3.831, 21.383], [7.785, 4.059, 24.978], [10.112, 9.455, 20.837], [5.55, 3.043, 19.032], [0.804, 4.004, 21.398], [7.452, 9.309, 23.165], [2.669, 8.68, 14.186], [3.675, 2.302, 24.562], [8.932, 2.307, 24.542], [10.224, 7.558, 24.909], [7.783, 0.56, 24.977], [10.18, 5.806, 22.955], [3.674, 5.802, 24.56], [4.926, 9.308, 22.978], [3.353, 6.101, 19.02], [2.094, 0.592, 19.226], [2.527, 7.552, 24.978], [0.96, 0.575, 21.253], [2.527, 4.052, 24.978], [4.97, 7.554, 24.935], [1.095, 0.552, 23.443], [7.488, 5.703, 15.308], [1.917, 7.563, 19.188], [1.095, 4.052, 23.44], [3.565, 0.714, 20.746], [2.526, 0.552, 24.983], [7.301, 4.124, 19.658], [8.932, 5.806, 24.542], [3.874, 4.232, 18.322], [3.694, 4.104, 20.656], [10.225, 4.054, 24.91], [0.567, 7.564, 21.168], [10.222, 0.557, 24.91], [4.97, 4.056, 24.936], [3.314, 7.658, 21.032], [4.928, 2.309, 22.979], [8.42, 8.967, 19.811], [5.834, 9.096, 19.28], [4.526, 9.308, 20.823], [5.943, 7.556, 21.308], [2.209, 2.301, 23.164], [7.101, 7.424, 19.457], [1.094, 7.553, 23.44], [8.93, 9.307, 24.542], [7.328, 0.293, 19.593], [7.454, 5.808, 23.163], [3.226, 2.221, 18.499], [7.779, 6.986, 17.634], [7.785, 7.557, 24.977], [6.339, 4.058, 23.461], [10.18, 9.307, 22.955], [9.351, 3.928, 19.933], [0.754, 9.416, 19.225], [5.853, 5.694, 19.377], [0.344, 7.468, 14.736], [1.206, 9.182, 15.761], [2.09, 4.23, 17.188], [5.174, 7.871, 13.602], [4.664, 1.306, 16.027], [8.933, 0.662, 20.929], [7.365, 2.771, 11.832], [4.588, 9.995, 17.387], [9.815, 2.114, 13.698], [2.307, 0.17, 17.129], [3.083, 2.266, 14.272], [9.373, 6.023, 13.947], [5.752, 2.979, 14.376], [8.145, 1.822, 15.596], [7.894, 4.323, 17.605], [7.42, 1.564, 13.456], [5.455, 9.253, 12.012], [10.445, 3.902, 17.934], [1.672, 7.013, 12.895], [0.609, 3.429, 12.569], [7.854, 2.167, 19.088], [9.809, 5.504, 16.416], [6.476, 0.449, 17.766], [6.548, 2.412, 16.985], [1.498, 5.947, 15.914], [5.315, 0.634, 13.457], [5.48, 5.109, 14.668], [0.211, 2.611, 16.196], [2.401, 2.153, 16.333], [8.268, 6.065, 20.391]]}, "structure_after_r2SCAN": {"cell_angstrom": [10.5, 10.5, 30.0], "elements": "O Si Si Si O O O Si O O O O O O O Si O O Si Si O O Si O O Si O O Si O Si O Si O Si O O O Si O O O O O Si Si O O O Si O O O O Si O O Si O O O O O Si O Si O Si Si Si O O O O Hf O O O Hf Hf O Hf O Hf Hf O O Hf O O O O Hf O O O O Hf Hf O O O Hf O O Hf O O O O Hf O Hf Hf O O Hf Hf Hf O O O O O O O O O Hf O O Hf Hf Hf Hf O O O O Hf O O O O O Tm O O O O O Tm O O O Tm O O O Tm Tm Tm Tm Tm O O O Tm Tm O Tm O Tm O", "tags": "000101011001010100111011011100010111100000010000100101010111101011000101121212111112222212121112122222221121222112121211212212111121221211222111111111111111111111111111111111", "positions_angstrom": [[7.743, 0.365, 5.351], [9.655, 6.299, 7.97], [7.18, 1.645, 6.226], [7.988, 4.233, 11.51], [1.966, 5.513, 5.553], [3.068, 3.99, 9.574], [10.245, 7.582, 7.185], [2.255, 9.262, 10.121], [1.414, 0.04, 10.673], [6.762, 8.245, 5.157], [7.498, 1.3, 7.804], [9.478, 0.989, 10.179], [8.402, 5.485, 7.319], [4.635, 8.456, 15.909], [0.429, 5.288, 7.892], [4.61, 1.746, 14.055], [3.124, 0.401, 6.578], [3.268, 7.054, 7.316], [10.164, 7.647, 10.593], [3.6, 5.203, 10.516], [9.474, 4.464, 12.075], [9.973, 4.476, 5.6], [6.332, 5.943, 11.173], [6.427, 7.493, 10.983], [5.882, 6.712, 7.144], [8.566, 10.29, 10.762], [7.153, 5.362, 12.57], [7.131, 10.171, 9.926], [1.796, 0.036, 7.448], [5.55, 1.588, 6.027], [4.544, 6.226, 7.902], [1.304, 7.94, 10.534], [3.195, 3.532, 7.994], [9.526, 6.628, 9.529], [9.777, 1.61, 15.065], [10.145, 0.083, 15.308], [0.914, 5.146, 13.789], [1.057, 1.199, 8.342], [6.973, 10.341, 8.353], [4.412, 6.795, 5.017], [4.245, 4.676, 7.52], [9.366, 8.758, 5.166], [4.045, 2.17, 8.103], [4.921, 5.115, 11.557], [7.913, 9.271, 5.746], [8.308, 4.665, 5.922], [7.144, 5.593, 5.118], [2.264, 9.379, 8.493], [2.406, 5.511, 11.521], [2.872, 6.86, 5.738], [5.365, 10.351, 7.995], [4.363, 6.303, 9.512], [7.734, 9.245, 7.395], [3.649, 9.088, 10.873], [6.051, 6.814, 5.532], [0.942, 2.627, 10.632], [7.751, 3.126, 5.896], [8.146, 5.567, 16.501], [3.472, 6.323, 14.631], [1.779, 7.689, 16.949], [9.401, 9.005, 10.342], [1.903, 3.441, 6.982], [7.936, 10.25, 12.235], [0.908, 4.65, 6.459], [10.056, 7.136, 12.101], [4.045, 7.902, 14.534], [0.64, 10.018, 6.476], [0.274, 8.526, 5.985], [4.538, 0.976, 7.145], [0.598, 1.258, 9.933], [1.712, 7.989, 5.348], [7.312, 5.013, 10.224], [0.607, 5.899, 18.749], [2.067, 5.743, 22.83], [9.886, 2.186, 20.451], [10.04, 2.248, 22.623], [0.464, 1.97, 18.76], [2.068, 9.244, 22.832], [4.618, 2.37, 20.416], [4.409, 5.987, 20.556], [5.953, 0.507, 20.862], [10.162, 5.611, 20.484], [4.882, 4.229, 16.282], [3.534, 9.242, 24.23], [6.198, 0.5, 23.128], [7.313, 2.251, 22.831], [4.786, 5.749, 22.646], [6.198, 7.498, 23.128], [3.274, 9.327, 18.822], [4.829, 0.496, 24.603], [6.156, 3.84, 21.066], [7.644, 4.0, 24.647], [10.062, 9.371, 20.513], [5.603, 3.04, 18.67], [0.649, 3.928, 21.074], [7.311, 9.249, 22.833], [2.716, 8.725, 14.025], [3.534, 2.242, 24.23], [8.79, 2.248, 24.211], [10.083, 7.498, 24.578], [7.642, 0.501, 24.646], [10.039, 5.747, 22.623], [3.532, 5.743, 24.228], [4.785, 9.248, 22.647], [3.347, 6.118, 18.696], [2.008, 0.583, 18.984], [2.386, 7.492, 24.646], [0.825, 0.534, 20.919], [2.386, 3.993, 24.646], [4.829, 7.494, 24.603], [0.954, 0.493, 23.111], [7.41, 5.606, 15.065], [1.9, 7.561, 18.919], [0.954, 3.993, 23.108], [3.459, 0.674, 20.51], [2.385, 0.492, 24.651], [7.273, 4.129, 19.408], [8.79, 5.747, 24.21], [3.928, 4.284, 18.032], [3.642, 4.091, 20.301], [10.084, 3.994, 24.579], [0.526, 7.515, 20.872], [10.081, 0.498, 24.578], [4.829, 3.996, 24.604], [3.248, 7.63, 20.728], [4.786, 2.25, 22.647], [8.389, 8.894, 19.44], [5.805, 9.087, 18.954], [4.461, 9.294, 20.51], [5.869, 7.514, 20.974], [2.068, 2.242, 22.832], [7.05, 7.385, 19.135], [0.953, 7.494, 23.108], [8.789, 9.247, 24.211], [7.291, 0.218, 19.378], [7.312, 5.748, 22.831], [3.286, 2.197, 18.337], [7.789, 6.864, 17.375], [7.644, 7.497, 24.645], [6.198, 3.998, 23.129], [10.039, 9.248, 22.623], [9.35, 4.001, 19.492], [0.717, 9.381, 18.896], [5.779, 5.658, 19.023], [0.359, 7.465, 14.584], [1.172, 9.207, 15.567], [2.117, 4.192, 16.979], [5.19, 7.765, 13.403], [4.628, 1.282, 15.664], [8.83, 0.438, 20.792], [7.482, 2.749, 11.6], [4.596, 10.058, 17.15], [9.871, 2.028, 13.483], [2.309, 0.229, 16.862], [3.084, 2.308, 13.905], [9.372, 5.975, 13.761], [5.776, 2.946, 14.097], [8.177, 1.918, 15.369], [7.775, 4.191, 17.324], [7.503, 1.566, 13.244], [5.534, 9.204, 11.829], [10.524, 3.862, 17.662], [1.686, 7.071, 12.766], [0.814, 3.374, 12.534], [7.95, 2.158, 19.416], [9.748, 5.384, 16.147], [6.471, 0.655, 17.599], [6.417, 2.516, 16.524], [1.506, 5.954, 15.74], [5.328, 0.626, 13.125], [5.442, 5.139, 14.238], [0.317, 2.559, 15.906], [2.509, 2.192, 16.069], [8.193, 6.047, 20.13]]}, "notes_on_the_results": {"known_limit": "Where our DFT code holds a lanthanide's 4f shell in the core, it uses pslibrary's PAW files with an added f projector. That projector was set by agreement with VASP, so a repeat in VASP isn't wholly independent. "}, "run_times": ["melt and quench of 2 cells with the learned potential PET-MAD, 64 runs (174 atoms): 3,238 to 5,021 s each on 4 vCPUs (AMD EPYC).", "r²SCAN relaxation in our DFT code, 128 runs (174 atoms): 156 to 1,093 s each on 16 vCPUs (AMD EPYC, Intel Xeon).", "HSE06 single point in our DFT code, 4 runs (174 atoms): 609 to 1,750 s each on 16 vCPUs (AMD EPYC, Intel Xeon)."]}